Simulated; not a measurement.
{"formula": "KReF8", "space_group": "P4/nmm", "property": "lattice thermal conductivity", "of": {"temperature_K": 600}, "method": {"name": "the phonons' Boltzmann equation with three-phonon, four-phonon and isotope scattering, and wave-like tunnelling between branches, on forces from r²SCAN", "program": "The DFT code, phono3py 4.13 and FourPhonon 1.3, with our own scripts for the force constants", "known_error": "In our tests near 300 K, some in PBEsol, crystals that were too anharmonic for this method or had imaginary modes came out at 0.3 to 4 times the measured value."}, "notes": ["The crystal is taken as perfectly ordered, and any mixing of its elements on one kind of site, as in a solid solution, would usually lower the conductivity, and greatly if their masses differ widely.", "An element's sites are numbered in the order in which the structure lists them.", "Wavevectors q are in the reciprocal axes of the conventional cell.", "The values leave out spin–orbit coupling.", "The remaining notes are on the crystal's structure and ground state.", "The gap of a halide in r²SCAN is typically 25 to 35% too narrow, by our tests."], "caution": "Some of these results are doubtful; see the notes after them.", "structure": {"origin_choice": 2, "cell": {"a": 7.324, "c": 4.949}, "sites": [["K", "2a", 0.75, 0.25, 0], ["Re", "2c", 0.25, 0.25, 0.3951], ["F", "8i", 0.25, 0.0314, 0.598], ["F", "8j", 0.0965, 0.0965, 0.1834]], "relaxed_in": "r²SCAN", "starting_structure": "a guess, made by putting other elements into another crystal's structure, and relaxing or resizing it with learned potentials"}, "values": {"conductivity_W_per_m_K": null}, "ground_state": {"method": "r²SCAN", "program": "dft", "energy_above_hull_meV_per_atom": 0, "magnetic_order": "none"}, "notes_on_the_results": {"notes": ["The conductivity isn't settled, since at 600 K the calculated widths of its phonons are on average 46.9% of their frequencies, counting none as over 100%, and we trust this perturbation theory only up to 8%. Without four-phonon scattering, whose calculated rates are unsure once they are so high, the mean width would be 14.6%. The fitted force constants give no imaginary phonon.", "The solution itself came to 1.04 W/(m K), as a mean over directions. That and the figures below may be far off, and count as no values. In our tests, crystals that were too anharmonic mostly came out at 0.4 to 0.9 times their measured conductivities, but CuI at 4 times. The force constants were fitted to the forces in 64 randomly displaced supercells, with Born charges found by perturbation theory with r²SCAN.", "By direction, the solution came to 1.08 W/(m K) in the plane of a and b, and 0.97 along c.", "The heat capacity is 2.92 MJ/(m³ K). In displacements as large as classical thermal motion's, the cubic forces are 21% of the harmonic ones. The strongest bonds set that figure, which says little of a loosely held atom. Over all the modes, most of which carry little heat, the phonons' widths are on average 46.9% of their frequencies, and would be 14.6% without four-phonon scattering. Four-phonon collisions make 54% of the scattering of those that carry the heat.", "Half of the heat is carried by phonons below 34 cm⁻¹, and nine tenths below 463, in a spectrum that reaches 687 and whose widest gap runs from 133 to 239. Half is carried by free paths of over 0.48 nm, in modes that hold 1.5% of the heat capacity. Half is carried by phonons that are faster than 1.3 km/s, and half by those that live longer than 0.40 ps. These medians follow whichever modes still carry the heat, so more scattering can raise them.", "By frequency, in steps of 100 cm⁻¹ from zero, the shares of the heat are 66, 3, 1, 15, 6, 3 and 6%. By branch, counted from the lowest at each wavevector, the first 6 carry 17, 23, 19, 1, 1 and 0%, and the other 54 together 38%.", "These are the 8 modes with the largest shares of the heat on this mesh of 441 wavevectors, each with its number of equivalent wavevectors, its frequency, speed and lifetime, and their joint share: branch 3 at q = (1/7, 0, 0), ×4, 16 cm⁻¹, 2.5 km/s, 1.7 ps, 4.2%; branch 3 at q = (0, 0, 1/9), ×2, 20 cm⁻¹, 2.5 km/s, 1.9 ps, 2.9%; branch 3 at q = (1/7, 0, 1/9), ×8, 26 cm⁻¹, 2.5 km/s, 0.63 ps, 2.8%; branch 2 at q = (1/7, 1/7, 1/9), ×8, 17 cm⁻¹, 1.4 km/s, 2.0 ps, 2.8%; branch 2 at q = (1/7, 0, 1/9), ×8, 14 cm⁻¹, 1.5 km/s, 1.6 ps, 2.6%; branch 2 at q = (1/7, 0, 0), ×4, 11 cm⁻¹, 1.6 km/s, 2.3 ps, 2.4%; branch 1 at q = (1/7, 0, 1/9), ×8, 14 cm⁻¹, 1.3 km/s, 1.5 ps, 1.9%; branch 1 at q = (0, 0, 1/9), ×2, 12 cm⁻¹, 1.6 km/s, 2.8 ps, 1.7%. The modes nearest Γ also stand for the longer waves that the mesh misses, so their shares, and those of the lowest frequencies, depend on the mesh. The four-phonon rates are sampled at random, so the lifetime and share of a mode that is scattered mostly that way can be far off.", "It would be 14% higher without four-phonon scattering, the same with one isotope of each element, and the same by relaxation times. Tunnelling between modes gives 94% of it, or 0.98 W/(m K), which is left out of the shares of the heat above. In grains of 100 nm, whose walls scatter every phonon, it is 1.04 W/(m K), or 100% as much. That includes 0.98 W/(m K) of tunnelling, which was calculated again with the walls' scattering added to the modes' widths. Of the heat in those grains, tunnelling aside, half is carried below 34 cm⁻¹ and nine tenths below 464, and the lowest three branches carry 59%. With tunnelling, the conductivity within such a grain is 1.08 W/(m K) along a, 1.08 along b and 0.97 along c. Tunnelling isn't calculated again for the mean values without four-phonon scattering and with one isotope of each element, but is held at 0.98 W/(m K).", "By the fitted force constants, the lowest optical mode at Γ is 43 cm⁻¹, with 98% of its kinetic energy on F (56% on F1 and 42% on F2); and the lowest mode of the waves that double the cell, at X, is 29 cm⁻¹, moving the atoms mostly perpendicular to c, with 55% of its kinetic energy on F (39% on F1 and 16% on F2) and 38% on Re. Under 40 cm⁻¹ the fit can be off by tens of cm⁻¹, and can hide a weak instability. A mode can be low because its atoms are heavy, so these shares needn't show which atom is held most loosely.", "At 600 K its phonons are strongly damped. Heat then also shifts their frequencies, which is left out, and can change the value by a third or more.", "A separate calculation of its harmonic spectrum, by frozen waves, found no imaginary mode at its own wavevectors."]}, "run_times": {"this_property": ["Drawing of randomly displaced supercells: 2 s on 4 vCPUs (Intel Xeon).", "r²SCAN single point, 64 runs: from 6 s (80 atoms, 4 k-points) to 34 s (100 atoms, 4 k-points) on 16 vCPUs, summing to 15 min.", "r²SCAN single point, 4 runs (60 atoms, 4 k-points): 12 to 22 s each on 4 vCPUs, summing to 75 s.", "r²SCAN DFPT permittivity and Born charges with their ground state (20 atoms, 54 k-points, further k-points of its own for the field's response): 12 s on 16 vCPUs (AMD EPYC).", "phono3py and FourPhonon, phonon Boltzmann transport with three-phonon scattering and randomly sampled four-phonon processes, after a fit of force constants to given forces (20 atoms, 441 three-phonon q-points): 4.6 min on 16 vCPUs (Intel Xeon).", "Together these used 5.3 vCPU-hours."]}}